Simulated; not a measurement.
{"formula": "Nb3ZnC", "space_group": "Cmcm", "property": "electric field gradients and quadrupole couplings", "method": {"name": "r²SCAN", "program": "dft", "known_error": "In our tests on 74 crystals, 83 quadrupole couplings of various elements lay typically 10% from the measured ones, and within 25% four times in five, though small ones can be far off."}, "notes": ["The gradients are for atoms at rest. Vzz is the tensor's principal value of largest size. A coupling is the size of eQVzz/h, for the isotope's tabulated quadrupole moment Q (Stone, IAEA, INDC(NDS)-0833, 2021). A site's number counts its element's sites in the structure's order."], "caution": "Some of these results are doubtful; see the notes after them.", "structure": {"cell": {"a": 3.242, "b": 10.77, "c": 8.491}, "sites": [["Nb", "4c", 0, 0.0502, 0.25], ["Nb", "8f", 0, 0.3693, 0.0483], ["Zn", "4c", 0, 0.7461, 0.25], ["C", "4a", 0, 0, 0]], "relaxed_in": "r²SCAN", "starting_structure": "a calculated one, made by putting other elements into a structure from the Materials Project or the Crystallography Open Database and relaxing it with the learned potential PET-OMat"}, "values": {"sites": {"Nb1": {"Vzz_1e21_V_per_m2": 12.5, "asymmetry": 0.81, "Vzz_axis": "along b", "isotope": "93Nb", "quadrupole_coupling_size_MHz": 96.6, "highest_NQR_line_MHz": 15.2}, "Nb2": {"Vzz_1e21_V_per_m2": 7.04, "asymmetry": 0.04, "Vzz_axis": "at 84° to its shortest bond (to C)", "isotope": "93Nb", "quadrupole_coupling_size_MHz": 54.4, "highest_NQR_line_MHz": 9.07}, "Zn": {"Vzz_1e21_V_per_m2": -3.8, "asymmetry": 0.72, "isotope": "67Zn", "quadrupole_coupling_size_MHz": 11.2, "highest_NQR_line_MHz": 3.1}, "C": {"Vzz_1e21_V_per_m2": -0.34, "asymmetry": 0.08}}}, "ground_state": {"method": "r²SCAN", "program": "dft", "energy_above_hull_meV_per_atom": 31, "magnetic_order": "none"}, "notes_on_the_results": {"notes": ["By Löwdin's projections, Nb1's d orbitals hold 4.30 electrons, and dxy + dx²−y² − (dxz + dyz)/2 − dz² is +0.01, with z along the axis of Vzz; Nb2's d orbitals hold 4.32 electrons, and dxy + dx²−y² − (dxz + dyz)/2 − dz² is −0.01, with z along the axis of Vzz. These counts move charge from anions to cations, so they compare only between sites with like neighbours, and to about 0.03 electron. A positive imbalance makes Vzz more positive, but uneven p orbitals, which aren't counted, often outweigh it.", "At Zn and C, a coarser mesh of k-points may change the gradient by up to a quarter, or by 0.04 × 10²¹ V/m² where it is small.", "Where the asymmetry is near 1, Vzz's sign and axis say little."]}, "run_times": {"this_property": ["r²SCAN single point with electric field gradients, 2 runs (10 atoms): 12 s (1,280 k-points) and 16 s (2,880 k-points) on 16 vCPUs (AMD EPYC).", "r²SCAN single point (10 atoms, 600 k-points): 31 s on 4 vCPUs (AMD EPYC).", "Together these used 9.5 vCPU-minutes."]}}